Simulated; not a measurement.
{"formula": "MgIr2Al", "space_group": "Fm-3m", "property": "Bader charges", "method": {"name": "r²SCAN, with Bader's analysis of the density", "program": "our DFT code", "known_error": "In our tests on over 100 crystals, our DFT code's and VASP's mean charges of an element differed by 0.01 e in the median, and by about 0.3 e at most, in perchlorates, where our DFT code's match a calculation with all the electrons."}, "notes": ["A Bader charge is not an oxidation state: in a salt it's usually smaller, and in an alloy it also counts how the atoms share the space.", "Our own script averages the atoms' charges, and gives any maximum of the density on a bond between two like atoms of a non-metal or metalloid to those atoms.", "Electrons between the atoms, as in an electride, count as an atom's unless the density has a maximum there.", "The values leave out spin–orbit coupling."], "values": {"mean_charges_e": {"Mg": 1.63, "Ir": -1.91, "Al": 2.2}, "mean_basin_volumes_Å3": {"Mg": 4.5, "Ir": 23.2, "Al": 4.6}}, "structure": {"cell": {"a": 6.058}, "sites": [["Mg", "4a", 0, 0, 0], ["Ir", "8c", 0.25, 0.25, 0.25], ["Al", "4b", 0.5, 0.5, 0.5]], "relaxed_in": "r²SCAN", "starting_structure": "a calculated one from the Open Quantum Materials Database"}, "ground_state": {"method": "r²SCAN", "program": "our DFT code", "energy_above_hull_meV_per_atom": 6, "magnetic_order": "none"}, "notes_on_the_results": {"notes": ["The remaining notes are on the crystal's structure and ground state.", "Spin–orbit coupling takes the ground state's density of states at the Fermi level from 0.23 to 0.28 per eV per atom."]}, "run_times": {"this_property": ["Our DFT code, r²SCAN single point with Bader charges (4 atoms, 16×16×16 k-mesh): 7 s on 4 vCPUs (AMD EPYC)."]}}